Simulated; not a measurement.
{"formula": "La2RhSn6", "space_group": "Amm2", "property": "plasma frequency and Fermi velocity", "method": {"name": "r²SCAN", "program": "The DFT code and BoltzTraP2 26.3.1", "known_error": "In our tests on 28 metals, its plasma frequencies missed the measured ones by 13% in the median and were mostly too high, most of all in the magnets Fe and FeSn, at 1.7 and 2.6 times the measured."}, "notes": ["BoltzTraP2 interpolated the bands from 417 irreducible k-points. The sums over the Fermi surface are at 300 K, without spin–orbit coupling. The plasma frequency is Drude's, unscreened. All electrons are taken to have one mean free path λ, which isn't calculated. Correlations that make electrons heavier are left out."], "values": {"plasma_frequency_eV": 3.59, "rms_fermi_velocity_1e5_m_per_s": 5.6, "resistivity_times_mean_free_path_1e-16_ohm_m2": 23.5, "lowest_plasma_frequency_eV": 1.5, "highest_plasma_frequency_eV": 4.39, "resistivity_times_mean_free_path_along_best_axis_1e-16_ohm_m2": 15.4, "resistivity_times_mean_free_path_along_worst_axis_1e-16_ohm_m2": 116}, "structure": {"cell": {"a": 4.528, "b": 4.47, "c": 24.382}, "sites": [["La", "2a", 0, 0, 0], ["La", "2a", 0, 0, 0.3343], ["Rh", "2b", 0.5, 0, 0.5548], ["Sn", "2a", 0, 0, 0.6111], ["Sn", "2a", 0, 0, 0.7289], ["Sn", "2b", 0.5, 0, 0.1122], ["Sn", "2b", 0.5, 0, 0.2305], ["Sn", "2b", 0.5, 0, 0.449], ["Sn", "2b", 0.5, 0, 0.8746]], "relaxed_in": "r²SCAN", "starting_structure": "a calculated one from the Alexandria database"}, "ground_state": {"method": "r²SCAN", "program": "dft", "energy_above_hull_meV_per_atom": 30, "magnetic_order": "none"}, "notes_on_the_results": {"notes": ["The plasma frequency is 4.39 eV along a, 4.14 along b and 1.50 along c, with a root mean square of 3.59. On their own k-mesh, these sums have 0.43 states per eV and atom at the Fermi level.", "The resistivity times λ is 15.4 × 10⁻¹⁶ Ω m² along a, 18.6 along b and 116 along c, with a harmonic mean of 23.5."]}, "run_times": {"this_property": ["r²SCAN single point with band energies, 5 runs (9 atoms, 243 k-points): from 16 s (bands at 79 k-points) to 46 s (bands at 417 k-points) on 16 vCPUs (AMD EPYC), summing to 2.6 min.", "BoltzTraP2, band interpolation and Boltzmann transport, 3 runs (9 atoms, 6 bands): from 3 s (79 irreducible k-points) to 5 s (417 irreducible k-points) on 4 vCPUs (AMD EPYC), summing to 12 s.", "Together these used 42 vCPU-minutes."]}}